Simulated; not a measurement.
{"title": "A matched pair for the selective deposition of Co: CoCp₂, with SiMe₂(NMe₂)₂ as the inhibitor, on Cu(111) and on SiOCH", "precursor": "CoCp₂ [bis(cyclopentadienyl)cobalt]", "inhibitor": "SiMe₂(NMe₂)₂ [bis(dimethylamino)dimethylsilane]", "co-reactant": "H₂ [hydrogen]", "series": ["Selective deposition: each precursor, after SiMe₂(NMe₂)₂ [bis(dimethylamino)dimethylsilane], on two surfaces. The first is bare Cu(111), and the second is methylated amorphous SiO₂ (a model of SiOCH), with 2.8 Si–CH₃ and 1.4 OH per nm²", "Selective deposition: CoCp₂ [bis(cyclopentadienyl)cobalt], after each inhibitor, on two surfaces. The first is bare Cu(111), and the second is methylated amorphous SiO₂ (a model of SiOCH), with 2.8 Si–CH₃ and 1.4 OH per nm²"], "method": "Plane-wave PAW DFT, on periodic slabs. Learned potentials quenched any glass and proposed the poses and paths, and r²SCAN+rVV10 refined the lowest, so it gives the structures, bond lengths and charges. The other functionals' energies are single points on those structures, with hybrids only where the slab has a gap. A lower pose or path may exist, and only a few sorts of first reaction were searched. On a layer those were up to three sorts at what is left of the surface, and one attack on the inhibitor.", "known_errors": "Such calculations failed our test of whether they predict a measured selectivity. A kinetic rule, which we fixed beforehand, turned their energies into a call of growth on one surface, on the other, or with no selectivity. It was right for 22 of 50 published cases (44%), where always saying “no selectivity” is right for 25. Of the 25 selective cases it got 6 and had 3 backwards, and it called 9 of the other 25 selective. Where all the functionals agreed it was right for 19 of 38. On 24 further cases it got 11, as does that same guess. This tests the slabs, the energies and that rule together, and says nothing of any one energy's accuracy. The simpler comparisons of rates that are given here weren't tested themselves, and neither they nor the methods' agreement should be read as a forecast of whether or where a film grows. Each surface is one small, ideal patch, which is taken to stay as it is. A rate is that of the most reactive site that was found, however scarce, so a face with few such sites can seem as reactive as one with many. Steps, grain boundaries, dirt, later reactions, the precursor's decomposition in the gas and the growth of nuclei are left out, so a ratio of first steps' rates isn't a film's selectivity. This method's transition states missed our check against measurements: r²SCAN+rVV10 put 18 of 19, mostly of small molecules on silicon and metals, lower against the gas than experiments do, and was off by 0.38 eV on average (76% of their mean size, or 3.7 decades in a rate at 250 °C), and rev-vdW-DF2 by 0.30 eV (59%). A second check judged r²SCAN+rVV10's mean errors by pass marks that we fixed beforehand. Its measurements are mostly of small molecules, and its desorptions mostly of weakly bound ones, near 200 K. The 55 free-energy barriers to desorption from metals were 22% off, mostly too high, which passes, but is no better than guessing one value for all (rev-vdW-DF2 was 30% off, mostly too low, and misses). Without Au and Ag r²SCAN+rVV10's error is 32%, which would miss. The 31 on bare oxides and graphite were 18% off, which passes (rev-vdW-DF2 was 29% off, and misses). The 20 prefactors of desorption were 1.5 decades off, mostly too high, which only just passes, but is no better than guessing one value for all. The 16 free-energy barriers to a first reaction on metals were 26% off, mostly too low, which misses (rev-vdW-DF2 was 26% off, mostly too low, and misses). The 14 free-energy barriers to a layer's decomposition on metals were 51% off, mostly too high, which misses, and is no better than guessing one value for all (rev-vdW-DF2 was 50% off, and misses). The worst was four times too high, in a perfect layer that left its fragments no free site, and 3 more layers gave no value. The 10 chances that a precursor reacts at a collision were 4.2 decades off, too high in 8, which misses, and is no better than guessing one value for all (rev-vdW-DF2 was 4.0 decades off, too high in 8, and misses). About half of those references are our estimates from the dose that saturates a face, whereas the calculation is for its best site. The 12 chances that H₂ or CH₄ reacts at a collision with a metal were 1.6 decades off, too high in 12, which passes (rev-vdW-DF2 was 1.0 decades off, too high in 10, and passes). The 43 full layers' densities were 27% off, which misses. On metals the outcome was right for 42 of 43 molecules that react on heating, and 18 of 27 that leave whole, which misses. Another 5 of its slowest cases hadn't ended. No rate was checked for a precursor of Mo, Ru or Hf, on a native oxide, or for any precursor on a layer. The SiOCH slab may not be in its lowest form. ", "definitions": "Energies are electronic ones, in eV, with no zero-point term. A binding energy, a top and a reaction energy count from the surface and the molecule apart, and are negative where they lie lower. A reaction's top is its highest saddle, or what stands in for one, and its products may lie higher still. Its barrier is that top above the whole molecule's bound state, as it's given. No barrier was searched between that state and the gas or a path's start, so the desorption barrier is taken as the binding's size. A reaction's values are those of the site where its path was followed, and its product may lie lower at another. A table of the fastest reaction's rates takes each method's own fastest at each temperature. But on a layer each reaction's way in from the gas was followed too, and gives the top where it's the harder step. A layer's loss counts from the intact layer, with any co-reactant apart. It's that of one of the better-held molecules, so a weaker one may go sooner, and the last ones later. A method that has no value for it is given r²SCAN+rVV10's in the fates. Those and the uptakes are a freshly dosed layer's, before any co-reactant. A star marks what is bound to the surface, and ·H a molecule or ligand that has taken up a hydrogen.", "rates": {"about": "Rates are by transition-state theory, from each named method's energies on r²SCAN+rVV10's structures, with a value for each temperature. The spread is the range of the methods' logarithms. rev-vdW-DF2 and optB88-vdW are close kin, so their agreement shows little. Gases are ideal, with their translation, rigid rotation, symmetry number and spin. Calculated vibrations are r²SCAN+rVV10's harmonic ones, of the whole molecule and of the surface's light atoms that it engages. A small imaginary one counts as real, and any under 50 cm⁻¹ is raised to that. Estimated vibrations come from a rule of ours, which turns a gas's rigid motions into soft vibrations and is fitted to calculated ones, so their prefactors are only typical ones. On 919 calculated states, most of them outside that fit, it misses the free energy's thermal part by 12% on average (about 13-fold in a rate at 280 °C), and by far more with bulky ligands, so it's shifted to match a like calculated state where there is one. For a bulky precursor that is bonded or reacting on an insulator's layer, that shift instead comes from fits of ours to how tightly its structure is held, made on about 4,000 calculated states. With each face left out in turn, they miss those states' thermal part by 5% on average (about threefold in a rate at 250 °C). They're less sure in the most crowded states, and at a top that is no saddle. Every site is taken to cover 0.2 nm², to match the calculated one, to ignore its neighbours and to trap each molecule that strikes it while it's empty. Desorption follows from that by detailed balance. “At once” marks a constant over kT/h, about 10¹³ s⁻¹, where this theory fails and no spread is given. A reaction's rate is how fast an unreacted site is converted for good, if that were its only reaction. A product can fall back until its by-product leaves, or until a further step uses it up, which is assumed to take a second. Only the time that a site spends unreacted is counted, so a rate can exceed that step's. A layer's group that leaves as a molecule counts as lost only once it's in the gas. An H atom that splits off an arriving molecule on a metal is assumed not to return. The rate includes the wait for a molecule, so it can't exceed the collisions, and methods that all reach that limit may still differ on the barrier. Tunnelling, other conformers and a weakly bound molecule's free gliding are left out, so the spread isn't the whole error. These are single steps on an ideal face, and not rates of growth.", "celsius": [150, 250, 350], "pressures_Pa": {"precursor": 10, "inhibitor": 100, "co-reactant": 100}}, "surfaces": {"Cu(111)": {"is": "bare Cu(111)", "work_function_eV": {"r²SCAN+rVV10": 4.93}}, "SiOCH": {"is": "methylated amorphous SiO₂ (a model of SiOCH), with 2.8 Si–CH₃ and 1.4 OH per nm²", "note": "This is one patch of 1.5 nm² of one glass, whose sites differ from each other and from other patches'. It has strained small rings, and hollows about 5 Å deep. Its methyls are all on top, where a real low-k film also has them inside, and often pores.", "slab's_band_edges_from_the_vacuum_eV": {"r²SCAN+rVV10": {"highest_filled": -7.73, "lowest_empty": -1.43}, "HSE06-D3(BJ)": {"highest_filled": -8.57, "lowest_empty": -1.24}}}}, "precursor_on_the_clean_surfaces": {"Cu(111)": {"cell": "0.88 nm², 64 atoms before the gas, 4×4 k-points and 510 eV", "whole_molecule": {"held_by": "no bond or hydrogen bond, going by distances", "shortest_distances_Å": {"its C to the face's Cu": 2.84}, "bader_charge_of_the_bound_molecule_e": 0.29, "binding_energy_eV": {"r²SCAN+rVV10": -1.14, "rev-vdW-DF2": -1.07, "optB88-vdW": -1.14, "spread": "0.07 eV (6%)"}, "vibrations": "calculated", "desorption": {"log10_prefactor_per_second_at_250_C": 17.0, "log10_rate_constant_per_second": {"r²SCAN+rVV10": [4.9, 7.2, 8.8], "rev-vdW-DF2": [5.7, 7.9, 9.3], "optB88-vdW": [4.9, 7.2, 8.8], "spread": [0.8, 0.7, 0.5]}}}, "fastest_reaction_by_r²SCAN+rVV10_at_250_C": {"equation": "CoCp₂ → C₁₀H₉Co* + H*, by C–H scission", "doubts": ["Some of these results are doubtful; see the notes after them."], "sort": "scission of one of its C–H bonds", "lengths_at_its_top_Å": {"C–H, parting": 1.6}, "bader_charge_of_the_gas's_atoms_at_its_end_e": -0.29, "reaction_energy_eV": {"r²SCAN+rVV10": -1.13, "rev-vdW-DF2": -0.85, "optB88-vdW": -0.84, "spread": "0.29 eV (26%)"}, "vibrations": "calculated", "log10_prefactor_per_second_at_250_C": 11.8, "notes_on_the_results": {"doubts": ["By r²SCAN+rVV10 at 250 °C its H could return within a second, so its rate holds only if that H is carried off.", "Its reaction energy is that of a lower form of the product, to which no way was calculated."]}}, "other_reactions": [{"equation": "CoCp₂ → Co(C₅H₅)* + C₅H₅*", "doubts": ["Some of these results are doubtful; see the notes after them."], "r²SCAN+rVV10": {"reaction_energy_eV": -1.71}, "notes_on_the_results": {"doubts": ["Its saddle is DFT's version of a proposed path's top, and wasn't joined to the reactants and the product, so a higher one may lie on the way.", "On its path the molecule comes near its periodic image, so the values include that contact."]}}, {"equation": "CoCp₂ → CoC₅H₅* + C₅H₅*", "no_result": "DFT followed it, but its top, its product or its rate was unsound, so its values are left out. As calculated it wasn't clearly faster than those that are given, though it might be."}]}, "SiOCH": {"cell": "1.45 nm², 109 atoms before the gas, 1×1 k-points and 540 eV", "whole_molecule": {"held_by": "no bond or hydrogen bond, going by distances", "shortest_distances_Å": {"its Co to the face's H": 2.72}, "bader_charge_of_the_bound_molecule_e": 0.03, "binding_energy_eV": {"r²SCAN+rVV10": -0.69, "rev-vdW-DF2": -0.6, "optB88-vdW": -0.83, "HSE06-D3(BJ)": -0.74, "spread": "0.23 eV (33%)"}, "vibrations": "calculated", "desorption": {"log10_prefactor_per_second_at_250_C": 17.1, "log10_rate_constant_per_second": {"r²SCAN+rVV10": [10.3, 11.6, 12.5], "rev-vdW-DF2": [11.4, 12.5, "at once"], "optB88-vdW": [8.7, 10.3, 11.4], "HSE06-D3(BJ)": [9.7, 11.2, 12.1], "spread": [2.7, 2.2, null]}}}, "fastest_reaction_by_r²SCAN+rVV10_at_250_C": {"equation": "O–H* + CoCp₂ → O–Co(C₅H₅)* + CpH", "doubts": ["Some of these results are doubtful; see the notes after them."], "sort": "exchange of its C₅H₅ with the face's O–H", "lengths_at_its_top_Å": {"O–H, parting": 0.97, "H–C, forming": 1.96, "Co–O, forming": 2.51}, "reaction_energy_with_the_by_product_in_the_gas_eV": {"r²SCAN+rVV10": 0.81, "rev-vdW-DF2": 1.31, "optB88-vdW": 1.03, "HSE06-D3(BJ)": 0.22, "spread": "1.09 eV (135%)"}, "the_same_with_the_product_settled_to_a_lower_form_which_the_rates_do_not_use_eV": {"r²SCAN+rVV10": 0.68, "rev-vdW-DF2": 1.2, "optB88-vdW": 0.87, "HSE06-D3(BJ)": 0.08, "spread": "1.12 eV (165%)"}, "desorption_barrier_of_the_by_product_eV": {"r²SCAN+rVV10": 1.24, "rev-vdW-DF2": 1.6, "optB88-vdW": 1.68, "HSE06-D3(BJ)": 0.57, "spread": "1.11 eV (90%)"}, "vibrations": "calculated", "log10_prefactor_per_second_at_250_C": 13.0, "notes_on_the_results": {"doubts": ["The total spin changes on its way, and that crossing wasn't calculated."]}}}}, "inhibitor_on_the_clean_surfaces": {"Cu(111)": {"cell": "0.88 nm², 64 atoms before the gas, 4×4 k-points and 510 eV", "whole_molecule": {"held_by": "no bond or hydrogen bond, going by distances", "shortest_distances_Å": {"its N to the face's Cu": 2.35}, "its_most_stretched_bond": "Si–N, by 3%", "bader_charge_of_the_bound_molecule_e": 0.01, "binding_energy_eV": {"r²SCAN+rVV10": -1.16, "rev-vdW-DF2": -0.77, "optB88-vdW": -0.94, "spread": "0.39 eV (34%)"}, "vibrations": "calculated", "desorption": {"log10_prefactor_per_second_at_250_C": 19.7, "log10_rate_constant_per_second": {"r²SCAN+rVV10": [6.9, 9.4, 11.0], "rev-vdW-DF2": [11.5, "at once", "at once"], "optB88-vdW": [9.5, 11.5, 12.8], "spread": [4.6, null, null]}}}, "fastest_reaction_by_r²SCAN+rVV10_at_250_C": {"equation": "SiMe₂(NMe₂)₂ → C₆H₁₇N₂Si* + H*, by C–H scission", "doubts": ["Some of these results are doubtful; see the notes after them."], "sort": "scission of one of its C–H bonds", "lengths_at_its_top_Å": {"C–H, parting": 1.96}, "bader_charge_of_the_gas's_atoms_at_its_end_e": -0.38, "reaction_energy_eV": {"r²SCAN+rVV10": -0.47, "rev-vdW-DF2": -0.07, "optB88-vdW": -0.18, "spread": "0.40 eV (85%)"}, "vibrations": "calculated", "log10_prefactor_per_second_at_250_C": 14.9, "notes_on_the_results": {"doubts": ["By r²SCAN+rVV10 at 250 °C its H could return within a second, so its rate holds only if that H is carried off.", "Its reaction energy is that of a lower form of the product, to which no way was calculated."]}}, "other_reactions": [{"equation": "SiMe₂(NMe₂)₂ → SiMe₂(NMe₂)* + NMe₂*", "doubts": ["Some of these results are doubtful; see the notes after them."], "r²SCAN+rVV10": {"reaction_energy_eV": -0.65}, "notes_on_the_results": {"doubts": ["At 250 °C its product mostly falls back.", "Another proposed path, which might be lower, came to nothing in DFT.", "On its path the molecule comes near its periodic image, so the values include that contact.", "Its reaction energy is that of a lower form of the product, to which no way was calculated."]}}]}, "SiOCH": {"cell": "1.45 nm², 109 atoms before the gas, 1×1 k-points and 540 eV", "whole_molecule": {"held_by": "1 hydrogen bond between its N and the face's H", "shortest_distances_Å": {"its N to the face's H": 1.6}, "bader_charge_of_the_bound_molecule_e": 0.1, "binding_energy_eV": {"r²SCAN+rVV10": -0.92, "rev-vdW-DF2": -0.86, "optB88-vdW": -1.1, "HSE06-D3(BJ)": -0.95, "ωB97M-V": -0.9, "spread": "0.24 eV (26%)"}, "vibrations": "calculated", "desorption": {"log10_prefactor_per_second_at_250_C": 18.3, "log10_rate_constant_per_second": {"r²SCAN+rVV10": [8.5, 10.4, 11.6], "rev-vdW-DF2": [9.1, 10.8, 12.0], "optB88-vdW": [6.3, 8.6, 10.1], "HSE06-D3(BJ)": [8.0, 10.0, 11.3], "ωB97M-V": [8.6, 10.5, 11.7], "spread": [2.8, 2.2, 1.9]}}}, "fastest_reaction_by_r²SCAN+rVV10_at_250_C": {"equation": "O–H* + SiMe₂(NMe₂)₂ → O–SiMe₂(NMe₂)* + HNMe₂", "sort": "exchange of its NMe₂ with the face's O–H", "lengths_at_its_top_Å": {"O–H, parting": 1.72, "H–N, forming": 1.04, "Si–O, forming": 2.26}, "reaction_energy_with_the_by_product_in_the_gas_eV": {"r²SCAN+rVV10": -1.1, "rev-vdW-DF2": -1.01, "optB88-vdW": -1.2, "HSE06-D3(BJ)": -1.18, "ωB97M-V": -1.14, "spread": "0.19 eV (17%)"}, "desorption_barrier_of_the_by_product_eV": {"r²SCAN+rVV10": 0.42, "rev-vdW-DF2": 0.39, "optB88-vdW": 0.57, "HSE06-D3(BJ)": 0.47, "ωB97M-V": 0.46, "spread": "0.18 eV (43%)"}, "vibrations": "calculated", "log10_prefactor_per_second_at_250_C": 11.1}}}, "inhibitor_layers": {"Cu(111)": {"form": "a layer of SiC₆H₁₇N₂ from SiMe₂(NMe₂)₂, held by C–Cu bonds (SiMe₂(NMe₂)₂ → SiC₆H₁₇N₂* + ½ H₂)", "molecules_in_the_cell": 3, "molecules_per_nm2": 2.0, "height_Å": 6.1, "bonds_to_the_face": {"C–Cu": {"for_each_molecule": 1.7, "mean_Å": 2.16}, "N–Cu": {"for_each_molecule": 0.7, "mean_Å": 2.19}}, "share_of_the_face_hidden_from_above": 0.95, "widest_opening_from_above_Å": 1.1, "widest_opening_with_one_missing_Å": 5.5, "energy_of_adding_the_first_eV": {"r²SCAN+rVV10": -0.42, "rev-vdW-DF2": 0.03, "optB88-vdW": -0.05, "spread": "0.45 eV (107%)"}, "notes_on_the_results": {"doubts": ["By r²SCAN+rVV10 this form wouldn't be taken up in 100 s at 100 Pa and then stay for a second, between 100 and 300 °C, so the layer may not form.", "At 200 °C, with the inhibitor at 100 Pa and what it gives off at 0.1 Pa, this layer's free energy is about 1.4 eV a cell above that of the clean face, by r²SCAN+rVV10 and a lone molecule's thermal terms. So it would fill only with more of the inhibitor, or less of that gas."]}}, "SiOCH": {"form": "a layer of SiC₄H₁₂N from SiMe₂(NMe₂)₂, held by Si–O bonds, in place of some of the face's H (SiMe₂(NMe₂)₂ + H* → SiC₄H₁₂N* + C₂H₇N)", "doubts": ["Some of these results are doubtful; see the notes after them."], "molecules_in_the_cell": 1, "molecules_per_nm2": 0.7, "height_Å": 3.2, "bonds_to_the_face": {"Si–O": {"for_each_molecule": 1.0, "mean_Å": 1.64}}, "share_of_the_face_hidden_from_above": 0.26, "widest_opening_from_above_Å": 9.1, "face's_protons_left_in_the_cell": {"O–H": 1}, "energy_of_adding_the_first_eV": {"r²SCAN+rVV10": -1.12, "rev-vdW-DF2": -1.04, "optB88-vdW": -1.25, "HSE06-D3(BJ)": -1.21, "ωB97M-V": -1.17, "spread": "0.21 eV (19%)"}, "loss_by_H₂": {"equation": "C₄H₁₂NSi* + H₂ → C₄H₁₃NSi + H*", "reaction_energy_with_the_by_product_in_the_gas_eV": {"r²SCAN+rVV10": 1.63, "rev-vdW-DF2": 1.53, "optB88-vdW": 1.8, "HSE06-D3(BJ)": 1.63, "ωB97M-V": 1.66, "spread": "0.27 eV (17%)"}, "vibrations": "calculated", "log10_rate_per_molecule_per_second": {"r²SCAN+rVV10": [-27.3, -21.5, -17.5], "rev-vdW-DF2": [-25.9, -20.4, -16.6], "optB88-vdW": [-27.0, -21.2, -17.3], "HSE06-D3(BJ)": [-27.5, -21.6, -17.6], "ωB97M-V": [-28.9, -22.8, -18.6], "spread": [3.0, 2.4, 2.0]}}, "notes_on_the_results": {"doubts": ["The layer that we call full hides 26% of the face, not counting the face's own groups, and has an opening 9.1 Å wide. One more molecule can be added, and only our criterion on its energy stops the layer there."]}}}, "precursor_on_a_full_layer": {"Cu(111)": "It wasn't calculated, since this layer isn't shown to stay at any of these temperatures, by any of the methods.", "SiOCH": {"cell": "1.45 nm², with 126 atoms in the slab and its layer, 1×1 k-points and a cutoff of 540 eV", "whole_molecule": {"held_by": "no bond or hydrogen bond, going by distances", "shortest_distances_Å": {"its H to the face's O": 2.49}, "height_of_its_Co_above_the_undisturbed_layer's_highest_heavy_atom_Å": 0.2, "bader_charge_of_the_bound_molecule_e": 0.01, "binding_energy_eV": {"r²SCAN+rVV10": -0.61, "rev-vdW-DF2": -0.57, "optB88-vdW": -0.81, "HSE06-D3(BJ)": -0.68, "spread": "0.24 eV (39%)"}, "vibrations": "estimated", "desorption": {"log10_prefactor_per_second_at_250_C": 16.2, "log10_rate_constant_per_second": {"r²SCAN+rVV10": [10.3, 11.4, 12.2], "rev-vdW-DF2": [10.7, 11.8, 12.5], "optB88-vdW": [7.8, 9.5, 10.5], "HSE06-D3(BJ)": [9.4, 10.7, 11.6], "spread": [2.9, 2.3, 2.0]}}}}}, "precursor_on_a_layer_with_one_molecule_missing": {"Cu(111)": "It wasn't calculated, since this layer isn't shown to stay at any of these temperatures, by any of the methods.", "SiOCH": "The cell holds one molecule, so this is the clean surface."}, "comparison": {"about": "These are calculated steps on ideal slabs, and no forecast of whether or where a film grows, even where the methods agree. A rule that we built on such steps called 22 of 50 published cases of selective deposition rightly (44%), where always saying “no selectivity” gets 25. What follows comes from the same states as the rates above. The precursor's uptake is how often an empty site gains it for at least a second. Where the bound molecule stays that long, every collision is assumed to count, less any that a calculated saddle before that state turns back. Otherwise it's the collisions times the chance of its likeliest reaction that leaves its central atom there. It has a range where a product can fall back or carry that atom off, or where the whole molecule, if it ignored its neighbours, would fill most sites but leaves within a second, as the further step that uses that state up takes a second or no time. Where r²SCAN+rVV10 has a by-product leave within that second, its calculated exit is the further step, and gives no range. By our own criterion the inhibitor stays where a lone molecule takes the layer's form within 100 s at 100 Pa, and then can't return to the gas within a second. A form that loses an H to a metal, or an acidic one to a bare metallic nitride's N or a metal's adsorbed O (whose hop to the metal is assumed), stays instead unless it's over 0.2 eV uphill in free energy, with that H adsorbed or gone as H₂ at 0.1 Pa, and always where we lack the H's energy. The layer is then taken to be complete, unless heat removes one of its molecules, or takes one over the top of a scission on a metal (other than a β hydrogen's), within a second, which may only thin it, and the precursor then has no rate. Nor has it where a form that wouldn't last crosses such a top, or loses one of two fragments other than H, sooner than it returns to the gas. Otherwise, where no form stays the surface is taken to be clean, though a few molecules may still break there, and where only another form does, whose layer wasn't calculated, the precursor has no rate. A layer is full by our own cut-off on what a further molecule gains, and a missing molecule's site is as it was before the inhibitor came. Further bonds, cross-links and reactions of a molecule's leftover ligands are left out, and only a few sorts of loss were searched. A form that has given off a by-product is assumed not to return, though on a hydroxylated oxide it might, by taking a neighbouring OH's proton.", "the_inhibitor's_fate": {"Cu(111)": {"r²SCAN+rVV10": ["has no known fate (its layer's energies and a lone molecule's disagree)", "doesn't stay", "doesn't stay"], "rev-vdW-DF2": ["doesn't stay", "doesn't stay", "doesn't stay"], "optB88-vdW": ["doesn't stay", "doesn't stay", "doesn't stay"]}, "SiOCH": {"note": "These leave out its decomposition, which has no calculated rate.", "r²SCAN+rVV10": ["stays", "stays", "stays"], "rev-vdW-DF2": ["stays", "stays", "stays"], "optB88-vdW": ["stays", "stays", "stays"], "HSE06-D3(BJ)": ["stays", "stays", "stays"], "ωB97M-V": ["stays", "stays", "stays"]}}, "log10_of_the_precursor's_uptake_on_Cu(111)_over_that_on_SiOCH": {"without the inhibitor": {"r²SCAN+rVV10": [7.7, 6.0, 4.8], "rev-vdW-DF2": [10.5, 7.4, 5.4], "optB88-vdW": [6.9, 4.5, 3.0], "spread": [3.6, 2.9, 2.4]}}, "at_250_C": {"the inhibitor": "By r²SCAN+rVV10, on Cu(111) the inhibitor doesn't stay, and on SiOCH it stays. On SiOCH one more molecule would still lower the free energy, by about 0.5 eV, so a real layer may be denser, and may block better. On SiOCH the layer that we call full hides only 26% of the face, not counting any groups of the face's own. On SiOCH each of its molecules keeps a reactive group on its Si, whose further reactions are left out. On SiOCH no rate is given for the layer's loss by heat.", "without the inhibitor": "By r²SCAN+rVV10, on Cu(111) the precursor is taken up by reacting (CoCp₂ → C₁₀H₉Co* + H*, by C–H scission), at about 10^1 s⁻¹. On Cu(111) that holds only if the H that it loses doesn't return. On SiOCH the precursor is taken up by reacting (O–H* + CoCp₂ → O–Co(C₅H₅)* + CpH), at about 10^-5 s⁻¹. Its calculated uptake is at least tenfold faster on Cu(111) by all 3 methods."}}}